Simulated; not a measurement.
{"formula": "LaYBi", "space_group": "Cmcm", "property": "relaxed structure and formation energy", "method": {"name": "r²SCAN+rVV10", "program": "dft", "known_error": "On compounds with a large volume per atom in our tests, it missed measured formation enthalpies by 0.06 eV per atom and volumes by 1.7% on average. Its competing phases and elements may have used any of our builds. Put on one zero, their energies agreed within 0.13 meV per atom in nine of ten, but about one magnetic run in fifty ended in another state."}, "notes": ["A learned potential took the relaxation's first steps, and DFT finished it. No distortion of lower symmetry was looked for, except any that an order of spins or orbitals brings, so the crystal may be unstable against one.", "The values with spin–orbit coupling rest on a further run, with no atom moved and the spins started along c. All the others leave it out. In our tests on four compounds of Pb, formation energies lay 0.12 eV per atom below measured enthalpies on average without the coupling, and 0.03 below with it.", "The hull is built from a list of measured and predicted phases of these elements, in the same method. Most of those were relaxed by a learned potential and then loosely by DFT, which in a few left the potential's cell as it was.", "In our tests the cohesive energies of 22 transition metals missed by 0.4 eV per atom on average, and a compound carries its elements' errors in proportion.", "Without spin–orbit coupling, which lowers free atoms of Tl, Pb, Bi and Po, the cohesive energy is too high.", "The states at the Fermi level are averaged over about 0.1 eV.", "The formation energy is relative to double hcp La, hcp Y (ferromagnetic in r²SCAN+rVV10, unlike the real metal; the moments lower that metal by about 40 meV per Y atom) and rhombohedral Bi.", "r²SCAN+rVV10 can give a metal moments that are too large, or that the real one lacks, and can choose the wrong order."], "structure": {"cell": {"a": 4.473, "b": 16.91, "c": 4.95}, "sites": [["La", "4c", 0, 0.0739, 0.25], ["Y", "4c", 0, 0.7478, 0.25], ["Bi", "4c", 0, 0.3919, 0.25]], "relaxed_in": "r²SCAN+rVV10", "before_relaxation": {"source": "a calculated one from the Alexandria database", "space_group": "Cmcm", "cell": {"a": 4.484, "b": 16.9, "c": 5.016}, "sites": [["La", "4c", 0, 0.0746, 0.25], ["Y", "4c", 0, 0.7485, 0.25], ["Bi", "4c", 0, 0.3943, 0.25]]}}, "values": {"formation_energy_eV_per_atom": -0.776, "energy_above_hull_meV_per_atom": 94, "cohesive_energy_eV_per_atom": 4.48, "band_gap_eV": 0.0, "states_at_fermi_level_per_eV_per_atom": 0.58, "unenhanced_sommerfeld_coefficient_mJ_per_K2_per_mol_of_atoms": 1.36, "density_g_per_cm3": 7.75, "volume_Å3_per_atom": 31.2, "magnetic_order": "ferromagnetic", "kind_of_order_is_decided_in_this_method": true, "net_moment_μB_per_formula_unit": 0.81, "formation_energy_with_spin_orbit_eV_per_atom": -0.753, "band_gap_with_spin_orbit_eV": 0.0, "states_at_fermi_level_with_spin_orbit_per_eV_per_atom": 0.56, "dimensions_of_bonding": 3, "is_polar": false, "nearest_neighbours_Å": {"Y–Bi": 3.31, "La–Bi": 3.39}, "neighbours": {"La": "6 Bi (4 at 3.39 and 2 at 3.80 Å), 2 La at 3.52 Å and 4 Y (2 at 3.69 and 2 at 3.90 Å)", "Y": "4 Bi (2 at 3.31 and 2 at 3.42 Å), 4 Y at 3.34 Å and 4 La (2 at 3.69 and 2 at 3.90 Å)", "Bi": "4 Y (2 at 3.31 and 2 at 3.42 Å) and 6 La (4 at 3.39 and 2 at 3.80 Å)"}, "lowest_mixture_of_other_formulas": [{"formula": "LaBi", "space_group": "Fm-3m", "share_of_atoms": 0.667, "formation_energy_eV_per_atom": -1.305, "structure_is_from": "the Materials Project"}, {"formula": "Y", "share_of_atoms": 0.333}], "energy_above_that_mixture_meV_per_atom": 94}, "notes_on_the_results": {"notes": ["Another structure of this formula, one from Alexandria in space group P4/nmm, lies 91 meV per atom below the crystal. That structure has a formation energy of −0.867 eV per atom and 32.3 Å³ per atom, and is listed with 6 atoms in its primitive cell. On its own mesh of k-points, that structure's gap is zero in r²SCAN+rVV10 (a full calculation may find another magnetic order, and a gap that differs by about 1 eV)."]}, "run_times": {"relaxation_and_ground_state": ["The learned potential PET-MAD, first guess at the structure, which DFT may not use (6 atoms): 16 s on 4 vCPUs (AMD EPYC).", "r²SCAN+rVV10 single point, 8 runs (6 atoms): from 11 s (280 k-points, light settings) to 64 s (280 k-points, spin-polarised, light settings) on 4 vCPUs, summing to 3.9 min.", "r²SCAN+rVV10 single point, 17 runs (spin-polarised): from 14 s (12 atoms, 140 k-points, light settings) to 66 s (12 atoms, 240 k-points) on 16 vCPUs (Intel Xeon), summing to 7.1 min.", "r²SCAN+rVV10 relaxation (6 atoms, 216 k-points, spin-polarised, 6 steps): 20 s on 16 vCPUs (Intel Xeon).", "r²SCAN+rVV10 single point, 2 runs (6 atoms, 280 k-points, spin-polarised, light settings): 2.3 to 2.5 min each on 4 vCPUs (Intel Xeon).", "r²SCAN+rVV10 single point with band energies (6 atoms, 480 k-points, bands at 214 k-points, spin-polarised): 26 s on 16 vCPUs (Intel Xeon).", "r²SCAN+rVV10 single point with density of states (6 atoms, 100 k-points, 800-point k-mesh for the density of states, spin-polarised): 22 s on 16 vCPUs (Intel Xeon).", "r²SCAN+rVV10+SOC single point with density of states (6 atoms, 100 k-points, 800-point k-mesh for the density of states): 2.0 min on 16 vCPUs (Intel Xeon).", "Together these used 3.3 vCPU-hours."]}}